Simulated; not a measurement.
{"formula": "Fr2RbPuCl6", "space_group": "Fm-3m", "property": "relaxed structure and formation energy", "method": {"name": "r²SCAN+U (U = 1 eV on Pu)", "program": "dft", "known_error": "On 18 oxides and halides of Np and Pu in our tests, each left out of the fit of its elements' energies, it missed measured formation enthalpies by 0.04 eV per atom on average, but, partly against estimated enthalpies, it put some halides 0.05 to 0.27 too low."}, "notes": ["DFT took every step of the relaxation. No distortion of lower symmetry was looked for, except any that an order of spins or orbitals brings, so the crystal may be unstable against one.", "The values with spin–orbit coupling rest on a further run, with no atom moved and the spins started along c. All the others leave it out.", "The hull is built from a list of measured and predicted phases of these elements, in the same method. Most of those were relaxed by a learned potential and then loosely by DFT, which in a few left the potential's cell as it was.", "The energies of the metals with a U, and of O₂, F₂ and Cl₂, each have a shift that is fitted to measured formation enthalpies.", "The density takes Pu's mass number as 244.", "The formation energy is relative to bcc Fr (a calculated form, as the solid has never been made), bcc Rb, Pu's fitted energy and Cl₂'s fitted energy.", "Our list of phases has no other structure of this formula, so none was compared.", "Nearly all the compounds of Fr from which the hull is built are copies of like elements' compounds, so a missing competing phase is likelier than usual.", "The moments on plutonium are the spins alone, without the orbital moment, which opposes the spin and is usually as large or larger. The real moments on plutonium, and their order, may be quite different, or they may vanish. With five 5f electrons plutonium's real moment is about 1 μB at most, and with six it is zero, so a larger spin here doesn't mean a larger real moment.", "Francium and plutonium have no stable isotopes, so this crystal is radioactive.", "The formation energy isn't corrected for spin–orbit coupling.", "In our tests on NpO₂ and PuO₂, the gap in r²SCAN+U was 0.9 to 1.4 eV too narrow (against the measured gaps in McCleskey et al., J. Appl. Phys. 113, 013515, 2013).", "With spin–orbit coupling a gap in r²SCAN+U is usually too narrow, so it needn't be nearer the real one than the gap without.", "r²SCAN+U can choose the wrong magnetic order, or give one to a crystal that really has none."], "caution": "Some of these results are doubtful; see the notes after them.", "structure": {"cell": {"a": 11.627}, "sites": [["Fr", "8c", 0.25, 0.25, 0.25], ["Rb", "4a", 0, 0, 0], ["Pu", "4b", 0.5, 0.5, 0.5], ["Cl", "24e", 0.2667, 0, 0]], "relaxed_in": "r²SCAN+U (U = 1 eV on Pu)", "before_relaxation": {"source": "a guess, made by putting other elements into another crystal's structure, with its cell estimated from like compounds, by learned potentials and a fit to DFT's volumes", "space_group": "Fm-3m", "cell": {"a": 11.688}, "sites": [["Fr", "8c", 0.25, 0.25, 0.25], ["Rb", "4a", 0, 0, 0], ["Pu", "4b", 0.5, 0.5, 0.5], ["Cl", "24e", 0.2671, 0, 0]]}}, "values": {"formation_energy_eV_per_atom": -2.337, "energy_above_hull_meV_per_atom": 10, "band_gap_eV": 2.08, "gap_is_direct": true, "least_direct_gap_eV": 2.08, "density_g_per_cm3": 4.18, "volume_Å3_per_atom": 39.3, "magnetic_order": "ferromagnetic", "kind_of_order_is_decided_in_this_method": false, "net_moment_μB_per_formula_unit": 5.0, "band_gap_with_spin_orbit_eV": 1.81, "dimensions_of_bonding": 3, "is_polar": false, "nearest_neighbours_Å": {"Pu–Cl": 2.71, "Rb–Cl": 3.1, "Fr–Cl": 4.12}, "neighbours": {"Fr": "12 Cl at 4.12 Å [FrCl₁₂ cuboctahedron]", "Rb": "6 Cl at 3.10 Å [RbCl₆ octahedron]", "Pu": "6 Cl at 2.71 Å [PuCl₆ octahedron]", "Cl": "1 Pu at 2.71 Å, 1 Rb at 3.10 Å and 4 Fr at 4.12 Å"}, "lowest_mixture_of_other_formulas": [{"formula": "Fr2PuCl5", "space_group": "Pnma", "share_of_atoms": 0.4, "formation_energy_eV_per_atom": -2.378, "structure_is_by_analogy": true}, {"formula": "Rb2PuCl5", "space_group": "Pnma", "share_of_atoms": 0.4, "formation_energy_eV_per_atom": -2.41, "structure_is_from": "the Materials Project"}, {"formula": "FrCl", "space_group": "Pm-3m", "share_of_atoms": 0.2, "formation_energy_eV_per_atom": -2.158, "structure_is_by_analogy": true}], "energy_above_that_mixture_meV_per_atom": 10}, "notes_on_the_results": {"notes": ["The relaxed crystal is itself among the listed phases, one built by analogy with a form of Cs₂RbCeCl₆.", "The magnetic order is undecided, since the lowest states are too close to rank with confidence. The spins lie 8.2 Å or more apart and hardly couple, so they would be paramagnetic at all but the lowest temperatures.", "An order of the f orbitals strains the crystal by up to 0.3%, which is averaged out in the structure that is given. Before that averaging, Pu has 6 Cl (4 at 2.71 and 2 at 2.73 Å).", "Occupations of the f shells' natural orbitals, out of 1 for each spin, with U = 1 eV on Pu: Pu, majority 1.00, 0.99 × 4, 0.07 × 2 and minority 0.04 × 3, 0.02 × 3, 0.00. These 5f orbitals are found without spin–orbit coupling, which would mix them, so the real states are combinations of them.", "The electrons with a U may settle in several states, and this is the lowest that a search found in this cell. The orbitals with a U have less symmetry than the starting structure, and the atoms were free to follow.", "The band gap is direct, at L. Both edges of the gap belong to the majority spin. The valence bands are as high at W, to within 0.01 eV."]}, "run_times": {"relaxation_and_ground_state": ["r²SCAN+U single point, 15 runs (spin-polarised): from 21 s (10 atoms, 16 k-points, light settings) to 59 s (20 atoms, 16 k-points, light settings) on 4 vCPUs (Intel Xeon), summing to 9.1 min.", "r²SCAN+U single point (20 atoms, 16 k-points, spin-polarised, light settings): 20 s on 16 vCPUs (Intel Xeon).", "r²SCAN+U search for the lowest filling of the orbitals, 3 runs (10 atoms, 2×2×2 k-mesh, spin-polarised, light settings): 19 s to 2.3 min each on 4 vCPUs (Intel Xeon), summing to 4.7 min.", "r²SCAN+U relaxation, 3 runs (10 atoms, 3×3×3 k-mesh, spin-polarised): from 67 s (2 steps) to 3.8 min (7 steps) on 4 vCPUs (Intel Xeon), summing to 7.3 min.", "r²SCAN+U relaxation, 3 runs (spin-polarised, 2 steps): from 33 s (10 atoms, 5×5×5 k-mesh) to 3.3 min (20 atoms, 64 k-points) on 16 vCPUs (Intel Xeon), summing to 4.5 min.", "r²SCAN+U single point with band energies, 2 runs (10 atoms, 128 k-points, spin-polarised): 46 s (bands at 38 k-points) and 85 s (bands at 37 k-points) on 16 vCPUs (Intel Xeon).", "r²SCAN+U single point with band energies (10 atoms, 16 k-points, bands at 16 k-points, spin-polarised): 58 s on 4 vCPUs (Intel Xeon).", "r²SCAN+U+SOC single point with band energies, 2 runs (10 atoms, 16 k-points): 2.2 min (bands at 16 k-points) and 5.8 min (with a search for the band edges over many further k-points) on 16 vCPUs (Intel Xeon).", "Together these used 5.5 vCPU-hours."]}}